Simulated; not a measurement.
{"formula": "AgZn3InS5", "space_group": "P1", "property": "point defect", "of": {"defect": "Ag vacancy", "site": ["Ag", "1a", 0, 0, 0]}, "method": {"name": "r²SCAN supercell at one k-point, searched from several starting structures in PBEsol, corrected for its size, and set against HSE06's band edges", "program": "VASP 6.6.1, with our DFT code for the band edges and the permittivity, and pydefect 0.10.1 for the correction", "known_error": "This sort of defect wasn't checked systematically, but donors' levels deeper than 0.1 eV were 0.4 eV from measured ones on average, and anion vacancies' 0.6 eV, and localised holes were up to 0.8 eV too deep; formation energies were 0.5 eV off for Schottky and Frenkel pairs, nearly all in halides, and a like calculation of neutral oxygen vacancies was 0.8 eV off."}, "notes": ["Charges from +1 to −1 were calculated, in a supercell of 80 atoms whose images lie 12.2 Å apart. There, at one mean-value k-point, away from Γ, VASP relaxed nine defect structures with PBEsol, and then, with r²SCAN, the best at each charge that the defect held. A relaxation stops, often at its first step in the second functional, once it is predicted to gain under 4 meV more in the first or 8 meV in the second, and that gain is counted. One that runs out of steps may have up to 50 meV left. The size correction (after Kumagai and Oba) uses a static permittivity of 8.7 to 9.1 by axis. Of two sites it is on the one that is lowest at a charge of −1, by 0.13 eV in PBEsol. Its other charges were started only there, and on another site its levels may differ.", "The remaining notes are on the crystal's structure and ground state.", "r²SCAN puts Cu's and Ag's filled d levels too high, so such a compound's gap is typically 0.6 to 1.1 eV too narrow, and can close."], "caution": "Some of these results are doubtful; see the notes after them.", "structure": {"cell": {"a": 6.433, "b": 6.788, "c": 10.397, "alpha": 70.84, "beta": 89.95, "gamma": 89.91}, "sites": [["Ag", "1a", 0, 0, 0], ["Ag", "1a", 0.498, 0.5224, 0.6046], ["Zn", "1a", 0.0013, 0.1942, 0.5921], ["Zn", "1a", 0.4951, 0.9396, 0.7926], ["Zn", "1a", 0.4966, 0.3366, 0.0077], ["Zn", "1a", 0.496, 0.1272, 0.4069], ["Zn", "1a", 0.9893, 0.3921, 0.2111], ["Zn", "1a", 0.9945, 0.8012, 0.4052], ["In", "1a", 0.4966, 0.7371, 0.1987], ["In", "1a", 0.9962, 0.603, 0.803], ["S", "1a", 0.3585, 0.8151, 0.3969], ["S", "1a", 0.3602, 0.1768, 0.5982], ["S", "1a", 0.3605, 0.3867, 0.2072], ["S", "1a", 0.3802, 0.6019, 0.8181], ["S", "1a", 0.3932, 0.0177, 0.9891], ["S", "1a", 0.8579, 0.9498, 0.785], ["S", "1a", 0.8591, 0.3456, 0.0143], ["S", "1a", 0.8622, 0.1266, 0.4004], ["S", "1a", 0.8807, 0.7168, 0.2165], ["S", "1a", 0.8926, 0.5239, 0.596]], "relaxed_in": "r²SCAN", "starting_structure": "a calculated one from the Materials Project"}, "values": {"host_band_gap_eV": 2.41, "stable_charges": [0, -1], "further_charges_may_be_stable": true, "transition_levels": [{"charges": "0/-1", "above_valence_band_eV": 0.27, "below_conduction_band_eV": 2.13, "kind": "hole localised at the defect"}], "formation_energy_with_fermi_level_at_valence_band_top_eV": {"+1": 1.91, "0": 1.31, "-1": 1.58}, "formation_energy_with_fermi_level_in_mid_gap_eV": 0.38, "growth_for_these_energies": {"favours_the_defect": "most", "chemical_potentials_from_elements_at_0_K_eV": {"Ag": -0.34}, "in_equilibrium_with": ["the phases into which the crystal would decompose, in its place", "elemental S", "solid AgInS₂ from the Materials Project", "solid AgIn₅S₈ from the Materials Project"]}, "opposite_growth": {"chemical_potentials_from_elements_at_0_K_eV": {"Ag": 0.0}, "in_equilibrium_with": ["the phases into which the crystal would decompose, in its place", "elemental Ag"], "adds_to_formation_energy_eV": 0.34}, "unpaired_electrons": {"0": 1, "-1": 0}, "capture_of_a_carrier": {"charge_before": 0, "captures": "electron", "zero_phonon_line_eV": 2.13, "relaxation_energy_eV": 0.87, "mean_phonon_energy_meV": 16, "huang_rhys_factor": 55.1, "classical_barrier_to_nonradiative_capture_eV": 0.46, "emission_peak_if_radiative_eV": 1.27, "emission_width_at_300_K_eV": 0.51}}, "ground_state": {"method": "r²SCAN", "program": "our DFT code", "energy_above_hull_meV_per_atom": 15, "magnetic_order": "none"}, "notes_on_the_results": {"notes": ["Aligned by the mean electrostatic potential, HSE06's valence-band top lies 0.48 eV below r²SCAN's, and its conduction-band bottom 0.19 eV above r²SCAN's, whose gap is 1.74 eV with the supercell's settings. Unless it is said below, a deep level stays put while those edges move, so its depth changes by that edge's shift.", "At the level (0/−1) the hole is localised on and around one Ag (one with 4 S neighbours). Its energy is taken from the orbital that it empties, in the distorted cell with that orbital filled, since r²SCAN would spread it out, and moves with the valence-band top from r²SCAN to HSE06. It isn't known whether the defect can turn positive, since no starting structure put a second hole into the first one's distortion.", "At a charge of −1, its 4 nearest S (at first 2.53 to 2.56 Å away) move about 0.1 Å inwards. At a charge of 0 the defect has the localised hole. 43% of its orbital is on one Ag, with 39% in all on three S nearby. The Ag's 4 bonds to S, of 2.52 to 2.57 Å, change by between −0.02 and +0.22 Å. The Ag moves 0.52 Å relative to those neighbours. Of the atoms that hold it, one Ag and one S close from 4.05 to 2.69 Å.", "At a charge of +1 it or the atoms near it can rearrange, but the best such structure that was found misses being stable by 0.60 eV where it comes nearest: one S atom nearby moves 1.1 Å towards the site, and then has 1 S at 2.12 Å and 1 Zn at 2.46 Å, while one other S atom moves 0.8 Å.", "These energies put the crystal 15 meV per atom above its competing phases of other formulas, which is within the functional's error, so it is taken as level with them, which narrows the chemical potentials' range or fixes them.", "At a charge of 0 the defect can capture an electron from the conduction-band bottom, which frees 2.13 eV. The atoms then move, by 9.1 amu^½ Å in mass-weighted distance, and give 0.87 eV to phonons, so the emission peaks at 1.27 eV. Of that relaxation, 0.10 eV is the correction for the cell's size, mostly for the ions' polarisation beyond it. The motion and its forces are only those within the cell. By the forces that set off that motion, the phonons' mean energy is 16 meV, and so the Huang–Rhys factor is 55. That makes the band 0.28 eV wide at half its height in the cold, and 0.51 eV at 300 K. The two states' parabolas cross 0.46 eV up, which is the classical barrier to capture without light. Any error in HSE06's gap passes into these energies. Stiff modes rule the phonons' mean energy, so the Huang–Rhys factor is a lower bound. In our tests in GaN, this method's emission peaks were 0.15 to 0.9 eV too low.", "With the Fermi level less than 0.82 eV below the conduction-band bottom its energy is below zero, so it would form until it had pushed the Fermi level back.", "Only the nearest neighbours are listed, so longer bonds may be left out. HSE06 often makes so wide a gap too narrow, by a few tenths of an eV or, in the widest, by over 2 eV, so levels may lie further from one edge or both than is given, and one just inside the true gap may be missed. The edges' error also passes into the formation energies of charged states, and of those with a shallow or localised carrier."]}, "run_times": {"this_property": ["Our DFT code, r²SCAN single point (20 atoms, 24 k-points): 15 s on 4 vCPUs (AMD EPYC).", "Our DFT code, HSE06 single point (20 atoms, 24 k-points): 79 s on 32 vCPUs (AMD EPYC).", "Our DFT code, r²SCAN single point with band energies (20 atoms, 54 k-points, bands at 4 k-points): 31 s on 4 vCPUs (AMD EPYC).", "Our DFT code, r²SCAN DFPT Γ-point phonons, permittivity and Born charges with their ground state (20 atoms, 36 k-points, further k-points of its own for the field's response): 11 s on one H100 GPU.", "pydefect, finite-size charge corrections, 14 runs: 2 s each on 4 vCPUs (AMD EPYC), summing to 28 s.", "Its runs, timed or not, include those on the perfect crystal, and any on an element, but not those behind its hull of competing phases."]}}